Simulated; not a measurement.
{"formula": "Ra3MgNb2O9", "space_group": "P-3m1", "property": "refractive index and optical absorption", "method": {"name": "r²SCAN by independent particles, moved to HSE06's gap, without excitons, local fields, phonons or spin–orbit coupling", "program": "dft", "known_error": "In our tests on 54 crystals with direct gaps over 1.2 eV, it missed the refractive index measured below the gap by 3% on average, while Abbe numbers were about a quarter too high, and absorption near the edge was often only half the measured."}, "notes": ["The onsets share the error of HSE06's gap. In our tests on 35 oxides of early transition metals to which it gave over 4 eV, HSE06's gap was always wider than the measured one, mostly an edge of absorption, by 1.0 eV on average.", "The remaining notes are on the crystal's structure and ground state.", "Nearly all the compounds of Ra from which the hull is built are copies of like elements' compounds, so a missing competing phase is likelier than usual.", "In a wide-gap oxide of Ti, V, Nb, Ta, Mo or W, the gap in r²SCAN is typically 0 to 15% below the measured edge of absorption, by our tests."], "caution": "Some of these results are doubtful; see the notes after them.", "values": {"refractive_index_at_long_wavelengths": 2.12, "electronic_permittivity": 4.47, "refractive_index_at_589_nm": 2.17, "refractive_index_at_589_nm_by_polarisation": {"across c": 2.18, "along c": 2.15}, "birefringence_at_long_wavelengths": 0.023, "birefringence_at_589_nm": 0.026, "abbe_number": 28, "onset_of_direct_absorption_at_1_per_μm_eV": 4.5, "onset_above_band_gap_eV": 0.2, "onset_of_direct_absorption_at_10_per_μm_eV": 4.76, "direct_absorption_at_589_nm_per_μm": 0, "efficiency_of_an_ideal_solar_cell_0.5_μm_thick_by_direct_absorption_percent": 0.0}, "structure": {"cell": {"a": 5.868, "c": 7.2}, "sites": [["Ra", "1a", 0, 0, 0], ["Ra", "2d", "1/3", "2/3", 0.3329], ["Mg", "1b", 0, 0, 0.5], ["Nb", "2d", "1/3", "2/3", 0.8223], ["O", "3e", 0.5, 0, 0], ["O", "6i", 0.1736, 0.8264, 0.6765]], "relaxed_in": "r²SCAN", "starting_structure": "a guess, made by putting other elements into another crystal's structure, with its cell estimated from like compounds, by learned potentials and a fit to DFT's volumes"}, "ground_state": {"method": "r²SCAN", "program": "dft", "energy_above_hull_meV_per_atom": 0, "magnetic_order": "none"}, "notes_on_the_results": {"notes": ["Every transition is moved up by 0.96 eV, which makes the least direct gap 4.43 eV, as in HSE06. The band gap in HSE06 is 4.30 eV, and without phonons nothing is absorbed between the two.", "The transition across r²SCAN's least direct gap, at Γ, is weak: its Kane energy 2|p|²/m is 0.29 eV, as a mean over polarisations (0.44 across c and 0.00 along c). That is summed over the 2 transitions within about 0.03 eV of the lowest. The first transition at that point whose mean Kane energy is 1 eV or more lies 0.17 eV higher.", "Up to 11 eV, the mean ε₂, smoothed by 0.1 eV, has peaks of 6.5 at 6.4 eV and 6.0 at 10.0 eV.", "Spin–orbit coupling, which is left out, narrows the least direct gap by 0.19 eV, and may move the onsets by as much."]}, "run_times": {"this_property": ["HSE06 single point with band energies (15 atoms, 36 k-points, bands at 2 k-points): 27 s on 16 vCPUs (Intel Xeon).", "r²SCAN single point with independent-particle optics, 2 runs (15 atoms, 100 k-points): 26 s (1 k-point for the optics, 50 empty bands) and 21 min (71 empty bands, k·p interpolation between the k-points) on 4 vCPUs (Intel Xeon).", "Together these used 94 vCPU-minutes."]}}